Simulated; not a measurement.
{"step": "CHCCHCCCHCHO* → CHCCHCCCHCO* + H*", "face": "Ru(10-11)", "about": "Part of a network of reactions for the thermal atomic layer deposition of Ru on itself. The slab was cut from the crystal at rev-vdW-DF2's lattice (a = 2.711, c = 4.276 Å), and is 6.5 Å thick, with its lowest 50% of atoms held. In rev-vdW-DF2 its surface energy is 10% above that of the lowest face that was tried, (0001). In rev-vdW-DF2's tests of this slab with Cl, CO and an adatom, a finer k-mesh than the energies' moved an energy of adsorption by up to 0.02 eV (1.0%), a wider cell (where the site was the same) by 0.008 eV (0.4%), and more held layers by 0.09 eV (4.8%), where the percentages are of those energies' mean size.", "method": "Plane-wave PAW DFT in our DFT code. rev-vdW-DF2 made the structures and vibrations, from starts that learned potentials proposed, and r²SCAN+rVV10, optB88-vdW and RPBE are single points on those structures. optB88-vdW is close kin to rev-vdW-DF2, so their agreement shows little, and RPBE has no dispersion, so it binds large fragments too weakly. A star marks what is adsorbed. Each fragment is alone in its cell on a clean face, where a film that grows is crowded and rough. Energies are electronic, with no zero-point energy unless they say so. The slab is Ru56, with its lowest 28 atoms held, in a cell of 0.93 nm² by 22.5 Å, with a dipole correction. Its k-mesh is 2×2 shifted for structures and 3×3 for energies, which are extrapolated from a Gaussian smearing of 0.2 eV. Each energy had a search for lower electronic states. rev-vdW-DF2's also tested for a magnet, and the other methods have spin only where it found one. Wavenumbers are with the slab held still, so by the reduced mass the stretch of a bond to one of its atoms is too low, by up to about half where that atom is much the lighter. Reactants and products are each at their lowest found, and apart, from runs that aren't among those timed here. Free molecules and solids were relaxed in rev-vdW-DF2 too, in cells and meshes of their own, and each method has one cutoff for them and the slab. Atoms count as bonded within 1.22 times the sum of their covalent radii plus 0.1 Å, and hollows of different stacking aren't told apart.", "search": "The learned potential PET-MAD began 18 scans and 40 guesses with the bonds half made, and refined the lowest, which it also tried at 24 other places. Another learned potential climbed from 32 copies of the lowest tops. DFT tried 3 of the lowest paths, and a lower one may exist. Moves between sites and conformers are taken to be faster than the step. One calculator jumped between all these structures, which is the likely cause of any warning on its trajectory's energy.", "known_errors": ["Against 15 barriers of small molecules on Ru, Rh, Ir and NiAl, derived from measurements (three are those of functionals that match molecular beams, one of them RPBE), the mean absolute error was 0.41 eV (46% of the mean size) in rev-vdW-DF2, 0.50 (55%) in r²SCAN+rVV10, 0.35 (39%) in optB88-vdW and 0.16 (18%) in RPBE. On average rev-vdW-DF2 put the 7 from the gas 0.56 eV (77%) too low, the 5 splittings on the surface 0.29 eV (31%) too low and the 3 recombinations 0.28 eV (22%) too high. In rev-vdW-DF2, 29 differences between them of over 0.2 eV (0.87 on average) were 58% off, and 86% had the right sign. So rev-vdW-DF2 missed our pass mark (0.2 eV and 25%, with differences under 50% off and 85% right in sign). RPBE met it. Trends between faces are barely tested. No measured case had a halogen, a precursor or a large ligand, or was on Mo or a silicide.", "A random 162 steps were searched again on PET-MAD alone, about three times as hard and from another seed. In rev-vdW-DF2 its top was over 0.1 eV lower (about 14% of a typical barrier) in 24, and that much higher in 11. Only 10 of the lower ones were converged saddles that lead to the products, and those were at most 0.5 eV lower.", "As a test of the program alone, VASP made r²SCAN+rVV10 single points on the same structures for 1099 steps of smaller fragments without spin. Its barriers differed from our DFT code's by a mean 0.004 eV (0.6% of their mean size), and by at most 0.03."], "outcome": "The top is a saddle that was converged on DFT's forces, with a negative curvature along its mode. DFT relaxations from its two sides gave the structures before and after it. Those could stop at 0.05 eV/Å, so either may be a shelf and no true minimum.", "top_above_the_reactants_eV": {"rev-vdW-DF2": 0.1, "r²SCAN+rVV10": 0.07, "optB88-vdW": 0.2, "RPBE": 0.15, "range": "0.13 eV, 100% of their mean size (0.13 eV without RPBE)"}, "top_above_the_free_molecule_eV": {"rev-vdW-DF2": -7.58, "r²SCAN+rVV10": -8.43, "optB88-vdW": -7.02, "RPBE": -5.14, "range": "3.29 eV, 47% of their mean size (1.41 eV without RPBE)", "signs": "agree"}, "reaction_energy_eV": {"rev-vdW-DF2": -0.61, "r²SCAN+rVV10": -0.7, "optB88-vdW": -0.51, "RPBE": -0.55, "range": "0.19 eV, 32% of their mean size (0.19 eV without RPBE)", "signs": "agree"}, "rates": {"about": "By transition-state theory, at kT/h over the highest in free energy of the top and the two sides, with no tunnelling, diffusion or count of equivalent paths. Where two fragments meet, a constant is per site, and is to be multiplied by both coverages. The adsorbate's atoms vibrate harmonically on a rigid slab, with imaginary modes and those under 50 cm⁻¹ raised to that, which understates the entropy of what is loosely bound.", "°C": [200, 300, 400], "forward": {"rev-vdW-DF2_zero_point_change_to_the_top_eV": -0.15, "rev-vdW-DF2_prefactor_over_the_top_at_300_°C_per_s": "3.9e+12", "log10_rate_constant_per_s": {"rev-vdW-DF2": [13.0, 13.0, 13.0], "r²SCAN+rVV10": [13.0, 13.1, 13.1], "optB88-vdW": [12.0, 12.1, 12.3], "RPBE": [12.5, 12.6, 12.6], "range": [1.0, 1.0, 0.8], "range_without_RPBE": [1.0, 1.0, 0.8]}}, "backward": {"rev-vdW-DF2_zero_point_change_to_the_top_eV": -0.02, "rev-vdW-DF2_prefactor_over_the_top_at_300_°C_per_s": "1.0e+13", "log10_rate_constant_per_s": {"rev-vdW-DF2": [5.5, 6.9, 7.9], "r²SCAN+rVV10": [4.6, 6.2, 7.3], "optB88-vdW": [5.6, 6.9, 7.9], "RPBE": [5.7, 7.0, 7.9], "range": [1.1, 0.8, 0.6], "range_without_RPBE": [1.0, 0.7, 0.6]}}, "from_the_gas": {"about": "Of an ideal gas that is trapped at every collision, and then either leaves or takes this step, on 15 sites a nm².", "collisions_per_site_and_s_at_10_Pa": [7900.0, 7200.0, 6600.0], "log10_chance_per_collision": {"rev-vdW-DF2": [0.0, 0.0, 0.0], "r²SCAN+rVV10": [0.0, 0.0, 0.0], "optB88-vdW": [0.0, 0.0, 0.0], "RPBE": [0.0, 0.0, 0.0], "range": [0.0, 0.0, 0.0], "range_without_RPBE": [0.0, 0.0, 0.0]}}}, "in_rev-vdW-DF2": {"apart": {"CHCCHCCCHCHO*": "C to 3 Ru (×3); C to 1 Ru (×3); C to 2 Ru; O to 1 Ru", "CHCCHCCCHCO*": "C to 2 Ru (×3); C to 1 Ru (×2); C to 3 Ru (×2); O to 1 Ru", "H*": "H to 3 Ru"}, "along_the_path": {"before": {"eV_against_the_top_on_the_structures_mesh": -0.05, "parting_C10–H11_Å": 1.21, "bonded": "C to 3 Ru (×4); C to 2 Ru; C to 1 Ru (×2); H to 1 Ru; O to 1 Ru"}, "top": {"eV_against_the_top_on_the_structures_mesh": 0.0, "parting_C10–H11_Å": 1.44, "bonded": "C to 3 Ru (×4); C to 2 Ru; C to 1 Ru (×2); H to 1 Ru; O to 1 Ru"}, "after": {"eV_against_the_top_on_the_structures_mesh": -0.58, "parting_C10–H11_Å": 2.4, "bonded": "C to 3 Ru (×4); C to 2 Ru; C to 1 Ru (×2); H to 2 Ru; O to 1 Ru"}}, "at_the_top": {"bonds_to_the_slab_Å": {"C1–Ru(s)": [2.07, 2.24, 2.53], "C3–Ru(s)": [2.03, 2.22], "C4–Ru(s)": [2.27], "C6–Ru(s)": [2.03, 2.4, 2.51], "C7–Ru(s)": [2.03, 2.42, 2.52], "C8–Ru(s)": [2.26], "C10–Ru(s)": [2.15, 2.3, 2.51], "H11–Ru(s)": [1.72], "O12–Ru(s)": [2.12]}, "own_bonds_Å": {"C1–C3": 1.39, "C3–C4": 1.43, "C4–C6": 1.43, "C6–C7": 1.4, "C7–C8": 1.42, "C8–C10": 1.46, "C10–O12": 1.3}, "bader_charge_e": -1.52, "bader_charges_e": {"C1": -0.32, "C3": -0.3, "C4": -0.01, "C6": -0.25, "C7": -0.25, "C8": -0.06, "C10": 0.51, "O12": -1.04}, "work_function_eV": {"clean": 5.2, "with_it": 4.57}, "d_band_centre_of_the_bonded_atoms_when_clean_eV": -1.38, "largest_move_of_a_slab_atom_Å": 0.11, "wavenumbers_cm-1": "670i 133 180 226 251 260 321 326 336 374 404 407 447 485 525 555 605 642 681 716 801 812 890 921 984 1039 1121 1196 1259 1324 1461 1494 1666 3015 3023 3036", "structure_Å": "C1 0.00 0.00 1.53; H2 0.15 -0.62 2.43; C3 -0.13 1.38 1.50; C4 -0.64 2.60 2.04; H5 -1.44 2.62 2.79; C6 -0.05 3.80 1.53; C7 -0.15 5.19 1.52; C8 0.39 6.35 2.14; H9 1.08 6.30 2.99; C10 0.04 7.66 1.61; H11 -1.39 7.73 1.43; O12 0.58 8.77 2.04; Ru(s) -1.03 -0.28 -0.24; Ru(s) 1.26 1.09 0.04; Ru(s) 1.19 -1.64 0.01; Ru(s) -1.06 2.46 -0.19; Ru(s) -1.05 5.19 -0.30; Ru(s) 1.28 3.79 -0.01; Ru(s) 1.26 6.50 0.06; Ru(s) -1.02 7.88 -0.24; Ru(s) 1.21 9.28 0.08"}}, "notes": ["No barrier was sought between the gas and its adsorbed state."], "run_times": ["a search for a fragment's poses with the learned potential PET-MAD (68 atoms): 609 s on 16 vCPUs (AMD EPYC).", "a search for a step's saddles with the learned potential PET-MAD (68 atoms): 470 s on 16 vCPUs (AMD EPYC).", "rev-vdW-DF2 search for a saddle and its ends in our DFT code, with the learned potential PET-MAD choosing the steps (68 atoms): 695 s on 16 vCPUs (AMD EPYC).", "rev-vdW-DF2 relaxation of a slab in our DFT code (56 atoms): 27 s on 16 vCPUs (AMD EPYC).", "rev-vdW-DF2 single point on a slab in our DFT code, with a search for lower electronic states, 3 runs (56 to 68 atoms): 19 to 238 s each on 16 vCPUs (AMD EPYC).", "r²SCAN+rVV10 single point on a slab in our DFT code, with a search for lower electronic states, 2 runs (56 to 68 atoms): 124 to 134 s each on 16 vCPUs (AMD EPYC).", "optB88-vdW single point on a slab in our DFT code, with a search for lower electronic states, 2 runs (56 to 68 atoms): 44 to 45 s each on 16 vCPUs (AMD EPYC).", "RPBE single point on a slab in our DFT code, with a search for lower electronic states, 2 runs (56 to 68 atoms): 36 to 65 s each on 16 vCPUs (AMD EPYC, Intel Xeon).", "searches for saddles and their ends with a learned potential, and not DFT (68 atoms): 36 s on one shared H100.", "rev-vdW-DF2 force constants of an adsorbate by finite differences in our DFT code, 2 runs (68 atoms): 514 to 731 s each on 16 vCPUs (AMD EPYC, Intel Xeon)."]}